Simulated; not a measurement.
{"step": "Ni(tmeda)Cl2* + AlI3* → Ni(tmeda)Cl* + AlClI3*", "abbreviations": {"tmeda": "tetramethylethylenediamine, C6H16N2"}, "face": "Ni₂Al₃(10-11)", "about": "Part of a network of reactions for the thermal atomic layer deposition of Ni2Al3 on itself. The slab was cut from the crystal at rev-vdW-DF2's lattice (a = 4.023, c = 4.895 Å), and is 8.5 Å thick, with its lowest 56% of atoms held and Al outermost. In rev-vdW-DF2 it had the lowest surface energy of 27 endings of 9 low-index faces that aren't polar, each in its smallest cell, at chemical potentials midway between those of the film's equilibria with its two neighbouring solids. In rev-vdW-DF2's tests of this slab with Cl, CO and an adatom, a finer k-mesh than the energies' moved an energy of adsorption by up to 0.01 eV (0.9%), a wider cell (where the site was the same) by 0.01 eV (0.9%), and more held layers by 0.04 eV (2.9%), where the percentages are of those energies' mean size.", "method": "Plane-wave PAW DFT in our DFT code. rev-vdW-DF2 made the structures and vibrations, from starts that learned potentials proposed, and r²SCAN+rVV10, optB88-vdW and RPBE are single points on those structures. optB88-vdW is close kin to rev-vdW-DF2, so their agreement shows little, and RPBE has no dispersion, so it binds large fragments too weakly. A star marks what is adsorbed. Each fragment is alone in its cell on a clean face, where a film that grows is crowded and rough. Energies are electronic, with no zero-point energy unless they say so. The slab is Al96Ni48, with its lowest 80 atoms held, in a cell of 1.93 nm² by 27.5 Å, with a dipole correction. Its k-mesh is 2×2 shifted for structures and 3×3 for energies, which are extrapolated from a Gaussian smearing of 0.2 eV. Each energy had a search for lower electronic states. rev-vdW-DF2's also tested for a magnet, and the other methods have spin only where it found one. Wavenumbers are with the slab held still, so by the reduced mass the stretch of a bond to one of its atoms is too low, by up to about half where that atom is much the lighter. Reactants and products are each at their lowest found, and apart, from runs that aren't among those timed here. For a metal complex that any cycle doses, a whole silane, H2, O2, O3 and N2O, that is only among the forms in which it lands from the gas. Atoms count as bonded within 1.22 times the sum of their covalent radii plus 0.1 Å, and hollows of different stacking aren't told apart.", "search": "The learned potential PET-MAD began 18 scans and 40 guesses with the bonds half made, and refined the lowest, which it also tried at 24 other places. Another learned potential climbed from 32 copies of the lowest tops. DFT tried 1 of the lowest paths, and a lower one may exist. Moves between sites and conformers are taken to be faster than the step. One calculator jumped between all these structures, which is the likely cause of any warning on its trajectory's energy.", "known_errors": ["Against 15 barriers of small molecules on Ru, Rh, Ir and NiAl, derived from measurements (three are those of functionals that match molecular beams, one of them RPBE), the mean absolute error was 0.41 eV (46% of the mean size) in rev-vdW-DF2, 0.50 (55%) in r²SCAN+rVV10, 0.35 (39%) in optB88-vdW and 0.16 (18%) in RPBE. On average rev-vdW-DF2 put the 7 from the gas 0.56 eV (77%) too low, the 5 splittings on the surface 0.29 eV (31%) too low and the 3 recombinations 0.28 eV (22%) too high. In rev-vdW-DF2, 29 differences between them of over 0.2 eV (0.87 on average) were 58% off, and 86% had the right sign. So rev-vdW-DF2 missed our pass mark (0.2 eV and 25%, with differences under 50% off and 85% right in sign). RPBE met it. Trends between faces are barely tested. No measured case had a halogen, a precursor or a large ligand, or was on Mo or a silicide.", "In all 26 whole reactions that were checked against tabulated enthalpies (of metal halides, carbonyls and RuO₄), all four methods put the way from the gaseous precursor to the film too far uphill, by a mean 1.6 to 1.9 eV a molecule (47% to 57% of the mean size). Their spread doesn't show this error, and how it's shared among the steps is unknown.", "A random 162 steps were searched again on PET-MAD alone, about three times as hard and from another seed. In rev-vdW-DF2 its top was over 0.1 eV lower (about 14% of a typical barrier) in 24, and that much higher in 11. Only 10 of the lower ones were converged saddles that lead to the products, and those were at most 0.5 eV lower.", "As a test of the program alone, VASP made r²SCAN+rVV10 single points on the same structures for 1099 steps of smaller fragments without spin. Its barriers differed from our DFT code's by a mean 0.004 eV (0.6% of their mean size), and by at most 0.03."], "outcome": "The top is a saddle that was converged on DFT's forces, with a negative curvature along its mode. DFT relaxations from its two sides gave the structures before and after it. Those could stop at 0.05 eV/Å, so either may be a shelf and no true minimum. The Ni–Cl distance is already 2.73 Å in the minimum before this saddle, which is past what counts as a bond. DFT also followed that first stretch, and its top lies 0.04 eV lower in rev-vdW-DF2, though that is no converged saddle.", "top_above_the_reactants_eV": {"rev-vdW-DF2": 0.3, "r²SCAN+rVV10": 0.39, "optB88-vdW": 0.28, "RPBE": 0.53, "range": "0.25 eV, 67% of their mean size (0.11 eV without RPBE)"}, "reaction_energy_eV": {"rev-vdW-DF2": -0.08, "r²SCAN+rVV10": 0.01, "optB88-vdW": -0.06, "RPBE": 0.01, "range": "0.09 eV, of values near zero (0.09 eV without RPBE)", "signs": "too near zero to tell"}, "rates": {"about": "By transition-state theory, at kT/h over the highest in free energy of the top and the two sides, with no tunnelling, diffusion or count of equivalent paths. Where two fragments meet, a constant is per site, and is to be multiplied by both coverages. The adsorbate's atoms vibrate harmonically on a rigid slab, with imaginary modes and those under 50 cm⁻¹ raised to that, which understates the entropy of what is loosely bound.", "°C": [200, 300, 400], "forward": {"rev-vdW-DF2_zero_point_change_to_the_top_eV": -0.01, "rev-vdW-DF2_prefactor_over_the_top_at_300_°C_per_s": "6.3e+12", "log10_rate_constant_per_s": {"rev-vdW-DF2": [9.8, 10.3, 10.7], "r²SCAN+rVV10": [8.8, 9.5, 10.0], "optB88-vdW": [9.9, 10.4, 10.8], "RPBE": [7.3, 8.3, 9.0], "range": [2.6, 2.1, 1.8], "range_without_RPBE": [1.1, 0.9, 0.8]}}, "backward": {"rev-vdW-DF2_zero_point_change_to_the_top_eV": -0.01, "rev-vdW-DF2_prefactor_over_the_top_at_300_°C_per_s": "3.5e+12", "log10_rate_constant_per_s": {"rev-vdW-DF2": [8.5, 9.3, 9.8], "r²SCAN+rVV10": [8.5, 9.3, 9.8], "optB88-vdW": [9.0, 9.6, 10.1], "RPBE": [7.0, 8.0, 8.7], "range": [2.0, 1.6, 1.4], "range_without_RPBE": [0.5, 0.3, 0.3]}}}, "in_rev-vdW-DF2": {"apart": {"Ni(tmeda)Cl2*": "Ni to 4 Al; N to 1 Al; Cl to 1 Al (×2)", "AlI3*": "Al to 1 Al; I to 1 Al (×2)", "AlClI3*": "Al to 1 Al; Cl to 1 Al; I to 1 Al (×3)", "Ni(tmeda)Cl*": "Ni to 4 Al; N to 1 Al; Cl to 1 Al"}, "along_the_path": {"before": {"eV_against_the_top_on_the_structures_mesh": -0.04, "parting_Ni1–Cl27_Å": 2.73, "forming_Cl27–Al28_Å": 3.45, "bonded": "Ni to 4 Al; N to 1 Al; Cl to 1 Al (×2); Al to 1 Al; I to 1 Al (×2)"}, "top": {"eV_against_the_top_on_the_structures_mesh": 0.0, "parting_Ni1–Cl27_Å": 3.1, "forming_Cl27–Al28_Å": 2.83, "bonded": "Ni to 4 Al; N to 1 Al; Cl to 1 Al (×2); Al to 1 Al; I to 1 Al (×2)"}, "after": {"eV_against_the_top_on_the_structures_mesh": -0.2, "parting_Ni1–Cl27_Å": 3.9, "forming_Cl27–Al28_Å": 2.39, "bonded": "Ni to 4 Al; N to 1 Al; Cl to 1 Al (×2); Al to 2 Al; I to 2 Al; I to 1 Al"}}, "at_the_top": {"bonds_to_the_slab_Å": {"Ni1–Al(s)": [2.36, 2.39, 2.48, 2.51], "N17–Al(s)": [2.24], "Cl26–Al(s)": [2.38], "Cl27–Al(s)": [2.34], "Al28–Al(s)": [2.59], "I30–Al(s)": [2.73], "I31–Al(s)": [3.05]}, "own_bonds_Å": {"Ni1–N6": 2.13, "C2–N6": 1.48, "N6–C7": 1.48, "N6–C11": 1.49, "C11–C14": 1.52, "C14–N17": 1.5, "N17–C18": 1.49, "N17–C22": 1.49, "Ni1–Cl26": 2.37, "Cl27–Al28": 2.83, "Al28–I29": 2.57, "Al28–I30": 3.17, "Al28–I31": 2.75}, "bader_charge_e": -4.0, "bader_charges_e": {"Ni1": -1.2, "C2": 0.29, "N6": -0.93, "C7": 0.29, "C11": 0.29, "C14": 0.26, "N17": -1.09, "C18": 0.28, "C22": 0.28, "Cl26": -0.74, "Cl27": -0.83, "Al28": 0.93, "I29": -0.72, "I30": -0.7, "I31": -0.68}, "work_function_eV": {"clean": 3.88, "with_it": 3.89}, "largest_move_of_a_slab_atom_Å": 0.34, "wavenumbers_cm-1": "69i 17 19 28 36 47 54 59 62 64 71 80 86 103 104 112 120 139 141 148 156 171 191 210 213 215 223 229 248 251 286 288 304 313 329 342 345 436 447 467 490 520 781 803 846 951 974 992 1003 1047 1055 1074 1084 1118 1131 1169 1173 1208 1224 1267 1304 1334 1378 1384 1394 1408 1411 1412 1423 1424 1427 1435 1441 1444 1447 1449 1460 2868 2889 2897 2905 2909 2915 2926 2975 2979 2996 3002 3004 3023 3025 3029 3062", "structure_Å": "Ni1 0.00 0.00 1.55; C2 0.04 0.54 4.52; H3 -0.92 1.05 4.39; H4 0.55 0.91 5.43; H5 -0.15 -0.53 4.62; N6 0.90 0.77 3.33; C7 2.15 -0.02 3.49; H8 1.90 -1.09 3.52; H9 2.82 0.18 2.65; H10 2.66 0.26 4.43; C11 1.29 2.21 3.26; H12 1.88 2.46 4.16; H13 1.96 2.32 2.38; C14 0.08 3.12 3.13; H15 -0.34 3.33 4.14; H16 -0.71 2.63 2.54; N17 0.35 4.45 2.49; C18 1.58 5.07 3.05; H19 1.68 6.08 2.65; H20 1.50 5.12 4.15; H21 2.46 4.49 2.77; C22 -0.80 5.32 2.87; H23 -0.69 6.31 2.41; H24 -0.84 5.43 3.96; H25 -1.74 4.87 2.52; Cl26 -0.98 -1.95 2.47; Cl27 -2.75 1.21 2.31; Al28 -5.27 2.48 2.53; I29 -4.49 3.49 4.76; I30 -8.27 3.49 2.70; I31 -6.34 -0.04 2.90; Al(s) -1.21 -1.63 0.13; Al(s) 0.90 1.55 -0.02; Al(s) -1.81 1.05 0.17; Al(s) 1.40 -1.07 -0.02; Al(s) 0.46 4.30 0.25; Al(s) -5.22 3.18 0.04; Al(s) -7.92 2.73 0.10; Al(s) -7.32 0.05 0.01"}}, "notes": ["Whatever has over nine atoms other than H is in a wider cell than the rest. Each energy is taken against its own cell's clean slab.", "Past the top further bonds part, to give Ni(tmeda)Cl* + AlClI2* + I*, so the path doesn't end at the equation's products, and any backward rate follows only from detailed balance."], "run_times": ["a search for a fragment's poses with the learned potential PET-MAD (171 atoms): 2,058 s on 16 vCPUs (Intel Xeon).", "a search for a step's saddles with the learned potential PET-MAD (175 atoms): 4,750 s on 16 vCPUs (Intel Xeon).", "rev-vdW-DF2 search for a saddle and its ends in our DFT code, with the learned potential PET-MAD choosing the steps, 2 runs (175 atoms): 797 to 1,376 s each on 16 vCPUs (AMD EPYC, Intel Xeon).", "rev-vdW-DF2 relaxation of a slab in our DFT code (144 atoms): 128 s on 16 vCPUs (Intel Xeon).", "rev-vdW-DF2 single point on a slab in our DFT code, with a search for lower electronic states, 2 runs (144 atoms): 99 to 707 s each on 16 vCPUs (AMD EPYC, Intel Xeon).", "r²SCAN+rVV10 single point on a slab in our DFT code, with a search for lower electronic states, 2 runs (144 to 175 atoms): 380 to 509 s each on 16 vCPUs (Intel Xeon).", "optB88-vdW single point on a slab in our DFT code, with a search for lower electronic states, 2 runs (144 to 175 atoms): 102 to 125 s each on 16 vCPUs (AMD EPYC).", "RPBE single point on a slab in our DFT code, with a search for lower electronic states, 2 runs (144 to 175 atoms): 76 to 132 s each on 16 vCPUs (AMD EPYC).", "searches for saddles and their ends with a learned potential, and not DFT (175 atoms): 23 s on one shared H100.", "a run of our DFT code that needed more memory (175 atoms): 270 s on 16 vCPUs (AMD EPYC).", "rev-vdW-DF2 single point on a slab in our DFT code, with a search for lower electronic states (175 atoms): 446 s on 32 vCPUs (AMD EPYC).", "rev-vdW-DF2 force constants of an adsorbate by finite differences in our DFT code, 6 runs (175 atoms): 1,139 to 2,857 s each on 16 vCPUs (AMD EPYC, Intel Xeon)."]}